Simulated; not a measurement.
{"formula": "Ba2Zn3Ga5", "space_group": "Ibam", "property": "electric field gradients and quadrupole couplings", "method": {"name": "r²SCAN", "program": "dft", "known_error": "In our tests on 74 crystals, 83 quadrupole couplings of various elements lay typically 10% from the measured ones, and within 25% four times in five, though small ones can be far off."}, "notes": ["The gradients are for atoms at rest. Vzz is the tensor's principal value of largest size. A coupling is the size of eQVzz/h, for the isotope's tabulated quadrupole moment Q (Stone, IAEA, INDC(NDS)-0833, 2021). A site's number counts its element's sites in the structure's order."], "caution": "Some of these results are doubtful; see the notes after them.", "values": {"sites": {"Ba": {"Vzz_1e21_V_per_m2": 3.98, "asymmetry": 0.05, "isotope": "137Ba", "quadrupole_coupling_size_MHz": 22.7, "highest_NQR_line_MHz": 11.4}, "Zn1": {"Vzz_1e21_V_per_m2": -1.57, "asymmetry": 0.49, "isotope": "67Zn", "quadrupole_coupling_size_MHz": 4.62, "highest_NQR_line_MHz": 1.33}, "Zn2": {"Vzz_1e21_V_per_m2": -0.38, "asymmetry": 0.8, "isotope": "67Zn", "quadrupole_coupling_size_MHz": 1.13, "highest_NQR_line_MHz": 0.309}, "Ga1": {"Vzz_1e21_V_per_m2": -7.29, "asymmetry": 0.11, "Vzz_axis": "along a", "isotope": "69Ga", "quadrupole_coupling_size_MHz": 30.1, "highest_NQR_line_MHz": 15.1}, "Ga2": {"Vzz_1e21_V_per_m2": -6.18, "asymmetry": 0.16, "Vzz_axis": "at 53° to its shortest bond (to Ga)", "isotope": "69Ga", "quadrupole_coupling_size_MHz": 25.6, "highest_NQR_line_MHz": 12.8}, "Ga3": {"Vzz_1e21_V_per_m2": -0.51, "asymmetry": 0.67, "Vzz_axis": "along c", "isotope": "69Ga", "quadrupole_coupling_size_MHz": 2.12, "highest_NQR_line_MHz": 1.14}}}, "structure": {"cell": {"a": 10.937, "b": 12.683, "c": 6.34}, "sites": [["Ba", "8j", 0.2506, 0.1255, 0], ["Zn", "4a", 0, 0, 0.25], ["Zn", "8j", 0.1273, 0.3757, 0], ["Ga", "4b", 0.5, 0, 0.25], ["Ga", "8g", 0, 0.2483, 0.25], ["Ga", "8j", 0.1297, 0.8753, 0]], "relaxed_in": "r²SCAN", "starting_structure": "a guess, made by putting other elements into a known structure and scaling its cell"}, "ground_state": {"method": "r²SCAN", "program": "dft", "energy_above_hull_meV_per_atom": 20, "magnetic_order": "none"}, "notes_on_the_results": {"notes": ["At Ga3, a coarser mesh of k-points changes the gradient by 19%.", "By Löwdin's projections, Ga1's p orbital along the axis of Vzz holds 0.98 electrons, and the two across it 0.76 each on average; Ga2's p orbital along the axis of Vzz holds 0.83 electrons, and the two across it 0.72 each on average; Ga3's p orbital along the axis of Vzz holds 0.82 electrons, and the two across it 0.87 each on average. These counts move charge from anions to cations, so they compare only between sites with like neighbours, and to about 0.03 electron. In our tests such counts followed large changes of a gradient, but not always those of about 10%.", "At Ba, Zn1 and Zn2, a coarser mesh of k-points may change the gradient by up to a quarter, or by 0.04 × 10²¹ V/m² where it is small.", "Where the asymmetry is near 1, Vzz's sign and axis say little."]}, "run_times": {"this_property": ["r²SCAN single point with electric field gradients, 2 runs (20 atoms): 33 s (256 k-points) and 62 s (500 k-points) on 16 vCPUs (Intel Xeon).", "r²SCAN single point (20 atoms, 256 k-points): 44 s on 16 vCPUs (Intel Xeon).", "Together these used 37 vCPU-minutes."]}}